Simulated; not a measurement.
{"formula": "Y6BS5", "space_group": "C2/m", "property": "electric field gradients and quadrupole couplings", "method": {"name": "r²SCAN", "program": "dft", "known_error": "In our tests on 74 crystals, 83 quadrupole couplings of various elements lay typically 10% from the measured ones, and within 25% four times in five, though small ones can be far off."}, "notes": ["The gradients are for atoms at rest. Vzz is the tensor's principal value of largest size. A coupling is the size of eQVzz/h, for the isotope's tabulated quadrupole moment Q (Stone, IAEA, INDC(NDS)-0833, 2021). A site's number counts its element's sites in the structure's order."], "caution": "Some of these results are doubtful; see the notes after them.", "values": {"sites": {"Y1": {"Vzz_1e21_V_per_m2": -5.23, "asymmetry": 0.01}, "Y2": {"Vzz_1e21_V_per_m2": -5.38, "asymmetry": 0.03}, "B": {"Vzz_1e21_V_per_m2": 0.03}, "S1": {"Vzz_1e21_V_per_m2": 2.25, "asymmetry": 0.02, "isotope": "33S", "quadrupole_coupling_size_MHz": 3.78, "highest_NQR_line_MHz": 1.89}, "S2": {"Vzz_1e21_V_per_m2": 0.13, "asymmetry": 0.3, "isotope": "33S", "quadrupole_coupling_size_MHz": 0.225, "highest_NQR_line_MHz": 0.114}, "S3": {"Vzz_1e21_V_per_m2": -1.18, "asymmetry": 0.15, "isotope": "33S", "quadrupole_coupling_size_MHz": 1.97, "highest_NQR_line_MHz": 0.991}}}, "structure": {"cell": {"a": 6.765, "b": 11.708, "c": 6.764, "beta": 109.45}, "sites": [["Y", "4i", 0.2328, 0, 0.7637], ["Y", "8j", 0.2343, 0.156, 0.2355], ["B", "2a", 0, 0, 0], ["S", "2d", 0, 0.5, 0.5], ["S", "4g", 0, 0.3338, 0], ["S", "4h", 0, 0.1716, 0.5]], "relaxed_in": "r²SCAN", "starting_structure": "a calculated one from the Alexandria database"}, "ground_state": {"method": "r²SCAN", "program": "dft", "energy_above_hull_meV_per_atom": 0, "magnetic_order": "none"}, "notes_on_the_results": {"notes": ["At B, a coarser mesh of k-points changes the gradient by 18%.", "By Löwdin's projections, B's p orbital along the axis of Vzz holds 0.94 electrons, and the two across it 0.95 each on average. These counts move charge from anions to cations, so they compare only between sites with like neighbours, and to about 0.03 electron. In our tests an imbalance of under 0.2 electron followed the gradient poorly.", "At Y1, Y2, S1, S2 and S3, a coarser mesh of k-points may change the gradient by up to a quarter, or by 0.04 × 10²¹ V/m² where it is small.", "At B the asymmetry comes out as 0.65, with Vzz along b, and 11B's coupling and highest NQR line as 0.034 and 0.018 MHz. Only Vzz is given as a value, and it shows only that the gradient is near zero, since in a metal so small a one may be mostly the k-mesh's noise."]}, "run_times": {"this_property": ["r²SCAN single point with electric field gradients, 2 runs (12 atoms): 10 s (360 k-points) and 16 s (720 k-points) on 16 vCPUs (AMD EPYC).", "r²SCAN single point (12 atoms, 360 k-points): 13 s on 16 vCPUs (AMD EPYC).", "Together these used 10 vCPU-minutes."]}}